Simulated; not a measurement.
{"formula": "CaFe2Al9", "space_group": "P6/mmm", "property": "relaxed structure and formation energy", "method": {"name": "r²SCAN", "program": "dft", "known_error": "On magnetic metals in our tests, it missed measured formation enthalpies by 0.08 eV per atom and volumes by 2% on average. Its competing phases and elements may have used any of our builds. Put on one zero, their energies agreed within 0.13 meV per atom in nine of ten, but about one magnetic run in fifty ended in another state."}, "notes": ["A learned potential took the relaxation's first steps, and DFT finished it. No distortion of lower symmetry was looked for, except any that an order of spins or orbitals brings, so the crystal may be unstable against one.", "The hull is built from a list of measured and predicted phases of these elements, in the same method. Most of those were relaxed by a learned potential and then loosely by DFT, which in a few left the potential's cell as it was.", "In our tests the cohesive energies of 22 transition metals missed by 0.4 eV per atom on average, and a compound carries its elements' errors in proportion.", "The states at the Fermi level are averaged over about 0.1 eV.", "A label such as Al1 counts that element's sites, in the structure's order.", "The formation energy is relative to fcc Ca, ferromagnetic bcc Fe and fcc Al.", "Our list of phases has no other structure of this formula, so none was compared.", "r²SCAN puts the magnetic metals Cr, Fe and Co too low in energy beside many of their compounds, so one that has been made can seem unstable, most of all where that element is among its competing phases. In our tests, the formation energies of CoSb, Co₂P, Zr₂Co, HfCo₂, FeGe, FeSi and Cr₃Si lay about 0.1 to 0.2 eV per atom above measured ones, but those of Pt's alloys with Cr or Fe (CrPt₃, FePt, FePt₃ and Fe₃Pt) lay about as far below.", "r²SCAN can give a metal moments that are too large, or that the real one lacks, and can choose the wrong order."], "structure": {"cell": {"a": 8.009, "c": 3.702}, "sites": [["Ca", "1a", 0, 0, 0], ["Fe", "2c", "1/3", "2/3", 0], ["Al", "3f", 0.5, 0, 0], ["Al", "6m", 0.2093, 0.4186, 0.5]], "relaxed_in": "r²SCAN", "before_relaxation": {"source": "a calculated one from the Alexandria database", "space_group": "P6/mmm", "cell": {"a": 8.022, "c": 3.748}, "sites": [["Ca", "1a", 0, 0, 0], ["Fe", "2c", "1/3", "2/3", 0], ["Al", "3f", 0.5, 0, 0], ["Al", "6m", 0.2112, 0.4224, 0.5]]}}, "values": {"formation_energy_eV_per_atom": -0.23, "energy_above_hull_meV_per_atom": 19, "cohesive_energy_eV_per_atom": 3.88, "band_gap_eV": 0.0, "states_at_fermi_level_per_eV_per_atom": 0.13, "unenhanced_sommerfeld_coefficient_mJ_per_K2_per_mol_of_atoms": 0.32, "density_g_per_cm3": 3.19, "volume_Å3_per_atom": 17.14, "magnetic_order": "antiferromagnetic", "kind_of_order_is_decided_in_this_method": true, "net_moment_μB_per_formula_unit": 0.0, "dimensions_of_bonding": 3, "is_polar": false, "nearest_neighbours_Å": {"Fe–Al": 2.31, "Ca–Al": 3.44}, "neighbours": {"Ca": "12 Al at 3.44 Å and 2 Ca at 3.70 Å", "Fe": "9 Al (3 at 2.31 and 6 at 2.53 Å) [tricapped trigonal prism]", "Al1": "2 Fe at 2.31 Å (180° apart) and 8 Al at 2.78 Å", "Al2": "2 Fe at 2.53 Å (94° apart), 8 Al (4 at 2.78, 2 at 2.90 and 2 at 2.98 Å) and 2 Ca at 3.44 Å"}, "shortest_distances_of_other_pairs_Å": {"Fe–Fe": 3.7}, "lowest_mixture_of_other_formulas": [{"formula": "Fe4Al13", "space_group": "C2/m", "share_of_atoms": 0.472, "formation_energy_eV_per_atom": -0.221, "structure_is_from": "the Materials Project"}, {"formula": "CaFe2Al10", "space_group": "Cmcm", "share_of_atoms": 0.361, "formation_energy_eV_per_atom": -0.234, "structure_is_from": "Alexandria"}, {"formula": "CaAl2", "space_group": "Fd-3m", "share_of_atoms": 0.167, "formation_energy_eV_per_atom": -0.363, "structure_is_from": "the Materials Project"}], "energy_above_that_mixture_meV_per_atom": 19}, "run_times": {"relaxation_and_ground_state": ["The learned potential PET-OMat, first guess at the structure, which DFT may not use (12 atoms): 9 s on 4 vCPUs (AMD EPYC).", "r²SCAN single point, 10 runs (12 atoms): from 8 s (63 k-points, spin-polarised) to 19 s (432 k-points, spin-polarised, light settings) on 4 vCPUs (AMD EPYC), summing to 2.5 min.", "r²SCAN single point, 10 runs (spin-polarised, light settings): from 10 s (24 atoms, 150 k-points) to 20 s (24 atoms, 198 k-points) on 16 vCPUs (AMD EPYC), summing to 2.5 min.", "r²SCAN relaxation, 6 runs (spin-polarised): from 12 s (12 atoms, 250 k-points, 5 steps) to 21 s (24 atoms, 7×7×7 k-mesh, 3 steps) on 16 vCPUs (AMD EPYC), summing to 1.7 min.", "r²SCAN single point with band energies (12 atoms, 504 k-points, bands at 108 k-points, spin-polarised): 22 s on 16 vCPUs (AMD EPYC).", "Together these used 83 vCPU-minutes."]}}